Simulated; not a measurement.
{"formula": "TbPtAl", "space_group": "Pnma", "property": "surface energy and work function", "of": {"face": "(1 0 1)", "termination": "TbPt, with Tb at 0.29 Å beneath it as cut"}, "method": {"name": "r²SCAN on a slab", "program": "our DFT code", "known_error": "In our r²SCAN tests, work functions were 0.2 eV too low on average and up to 0.7 (37 faces of 16 crystals), and five elements' mean surface energies within 21% of measurement; compounds' are untested."}, "notes": ["The surface stress is rough: in our test on one face of a metal, it went from 0.8 to 1.9 N/m with the mesh and the thickness.", "The cut breaks 13.1 Tb–Al (3.27 to 3.29 Å), 13.1 Tb–Pt (2.85 to 3.09 Å), 13.1 Tb–Tb (3.59 to 3.62 Å) and 4.4 Pt–Al (2.62 Å) bonds per nm², for the two new faces together.", "The slab is bare and stoichiometric. A learned potential (PET-OMat) chose its cut and starting positions, from which r²SCAN relaxed it. A reconstruction may have been missed, and no other thickness was tried.", "The values leave out spin–orbit coupling.", "The remaining notes are on the crystal's structure and ground state.", "Tb is calculated as trivalent, with its 4f electrons held in the core, so their moment and levels are left out. Its PAW file is pslibrary's, regenerated with an added f projector that was set by agreement with VASP.", "The ground state's values with spin–orbit coupling are our DFT code's without it, plus the changes that VASP finds in r²SCAN, since our DFT code can't add it with our PAW files that hold 4f electrons in the core."], "caution": "The crystal's structure or ground state is in some doubt; see the notes after the results.", "structure": {"cell": {"a": 6.913, "b": 4.421, "c": 7.718}, "sites": [["Tb", "4c", 0.03, 0.25, 0.181], ["Pt", "4c", 0.274, 0.25, 0.8836], ["Al", "4c", 0.1435, 0.25, 0.5643]], "relaxed_in": "r²SCAN", "starting_structure": "a calculated one from the Materials Project", "slab": {"atoms": 24, "thickness_A": 10.3, "surface_cell": {"a": 4.42, "b": 10.36, "gamma": 90.0}}}, "values": {"surface_energy_J_per_m2": 1.32, "work_function_eV": 3.06, "tensile_surface_stress_averaged_over_directions_N_per_m": 2.0, "outer_atoms_move_out_from_slab_middle_A": {"Pt": -0.28, "Tb": -0.08}}, "ground_state": {"method": "r²SCAN", "program": "our DFT code", "energy_above_hull_meV_per_atom": 0, "magnetic_order_without_4f_moments": "none"}, "notes_on_the_results": {"notes": ["The remaining notes are on the crystal's structure and ground state.", "Learned potentials relaxed some other structures of this formula and put them higher, and DFT didn't calculate them, so one may still be lower."]}, "run_times": {"this_property": ["The learned potential PET-OMat, first guess at the structure, which DFT may not use (12 atoms): 13 s on 4 vCPUs (AMD EPYC).", "The learned potential PET-OMat, screening and relaxations of candidate slabs, 3 runs (at most 112 atoms): from 36 s (1 face) to 3.4 min (13 faces) on 16 vCPUs (AMD EPYC), summing to 4.6 min.", "Our DFT code, r²SCAN relaxation in a fixed cell, 3 runs (24 atoms, cell with vacuum, 5 steps): from 38 s (54 k-points) to 48 s (36 k-points) on 16 vCPUs (Intel Xeon), summing to 2.1 min.", "Our DFT code, r²SCAN single point, 6 runs: from 11 s (12 atoms, 936 k-points) to 77 s (24 atoms, 104 k-points, cell with vacuum) on 16 vCPUs, summing to 3.4 min.", "Together these used 2.7 vCPU-hours.", "These runs were for 3 cuts of its faces together."]}}